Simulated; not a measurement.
{"formula": "Hf2NiPtCu2Al2", "space_group": "P-4m2", "property": "plasma frequency and Fermi velocity", "method": {"name": "r²SCAN", "program": "The DFT code and BoltzTraP2 26.3.1", "known_error": "In our tests on 28 metals, its plasma frequencies missed the measured ones by 13% in the median and were mostly too high, most of all in the magnets Fe and FeSn, at 1.7 and 2.6 times the measured."}, "notes": ["BoltzTraP2 interpolated the bands from 168 irreducible k-points. The sums over the Fermi surface are at 300 K, without spin–orbit coupling. The plasma frequency is Drude's, unscreened. All electrons are taken to have one mean free path λ, which isn't calculated. Correlations that make electrons heavier are left out."], "structure": {"cell": {"a": 4.368, "c": 6.247}, "sites": [["Hf", "2g", 0, 0.5, 0.238], ["Ni", "1a", 0, 0, 0], ["Pt", "1c", 0.5, 0.5, 0.5], ["Cu", "1b", 0.5, 0.5, 0], ["Cu", "1d", 0, 0, 0.5], ["Al", "2g", 0, 0.5, 0.7564]], "relaxed_in": "r²SCAN", "starting_structure": "a calculated one from the Open Quantum Materials Database"}, "values": {"plasma_frequency_eV": 3.49, "rms_fermi_velocity_1e5_m_per_s": 4.41, "resistivity_times_mean_free_path_1e-16_ohm_m2": 18.7}, "ground_state": {"method": "r²SCAN", "program": "dft", "energy_above_hull_meV_per_atom": 38, "magnetic_order": "none"}, "notes_on_the_results": {"notes": ["On their own k-mesh, these sums have 0.36 states per eV and atom at the Fermi level.", "The resistivity times λ is 18.3 × 10⁻¹⁶ Ω m² in the ab plane and 19.6 along c, with a harmonic mean of 18.7."]}, "run_times": {"this_property": ["r²SCAN single point with band energies, 2 runs (8 atoms, 392 k-points): 25 s (bands at 75 k-points) and 33 s (bands at 168 k-points) on 4 vCPUs (AMD EPYC).", "r²SCAN single point with band energies (8 atoms, 392 k-points, bands at 320 k-points): 22 s on 16 vCPUs (AMD EPYC).", "BoltzTraP2, band interpolation and Boltzmann transport, 2 runs (8 atoms, 6 bands): 5 s (75 irreducible k-points) and 5 s (168 irreducible k-points) on 4 vCPUs (AMD EPYC).", "Together these used 10 vCPU-minutes."]}}